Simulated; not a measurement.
{"formula": "Dy2Fe17C3", "space_group": "R-3m", "property": "magnetic ground state among collinear orders", "method": {"name": "r²SCAN", "program": "our DFT code", "known_error": "On metals of V to Ni other than oxides and halides in our tests, it told rightly whether a magnet has a net moment or is an antiferromagnet in 82 of 96, made strong magnets' net moments 14% too large on average, and gave moments to 13 of 22 that have no magnetic order. Its competing phases and elements may have used any of our builds. Put on one zero, their energies agreed within 0.13 meV per atom in nine of ten, but about one magnetic run in fifty ended in another state."}, "notes": ["The moments are spins alone, and a site's is that within a sphere whose radius is about 0.4 of its atom's shortest bond.", "A label such as Fe1 counts that element's sites, in the structure's order.", "The polarisation is averaged over about 0.1 eV.", "Moments that are too large can reverse the polarisation's sign, as they do in iron.", "Dy is calculated as trivalent, with its 4f electrons held in the core, so their moment and levels are left out. Its PAW file is pslibrary's, regenerated with an added f projector that was set by agreement with VASP.", "r²SCAN puts the magnetic metals Cr, Fe and Co too low in energy beside many of their compounds, so one that has been made can seem unstable, most of all where that element is among its competing phases.", "In our tests r²SCAN made most magnetic metals' net moments too large, a few by over half. A weak moment can be several times too large, and even a large one may not be real."], "caution": "Some of these results are doubtful; see the notes after them.", "structure": {"cell": {"a": 8.699, "c": 12.532}, "sites": [["Dy", "6c", 0, 0, 0.3414], ["Fe", "6c", 0, 0, 0.0963], ["Fe", "9d", 0.5, 0, 0.5], ["Fe", "18f", 0.2834, 0, 0], ["Fe", "18h", 0.1628, 0.8372, 0.1796], ["C", "9e", 0.5, 0, 0]], "relaxed_in": "r²SCAN", "starting_structure": "a calculated one from the Materials Project"}, "values": {"magnetic_order_without_4f_moments": "ferromagnetic", "kind_of_order_is_decided_in_this_method": true, "net_moment_without_4f_moments_μB_per_formula_unit": 41.85, "magnetisation_without_4f_moments_T": 1.78, "site_moments_without_4f_moments_μB": {"Dy": -0.11, "Fe1": 3.0, "Fe2": 2.85, "Fe3": 2.33, "Fe4": 2.51, "C": -0.14}, "spin_polarisation_at_fermi_level_percent_without_4f_moments": 37, "list_of_orders": [{"order": "parallel spins", "energy_meV_per_magnetic_atom": 0}, {"order": "spins opposed in none of the Fe1–Fe1 pairs at 2.41 Å, none of the Fe2–Fe3 pairs at 2.45 Å, none of the Fe2–Fe4 pairs at 2.49 Å and all of the Fe1–Fe2 pairs at 2.66 Å", "energy_meV_per_magnetic_atom": 149}, {"order": "spins opposed in none of the Fe1–Fe1 pairs at 2.41 Å, none of the Fe2–Fe3 pairs at 2.45 Å, half of the Fe2–Fe4 pairs at 2.49 Å and none of the Fe1–Fe2 pairs at 2.66 Å", "energy_meV_per_magnetic_atom": 150}, {"order": "spins opposed in all of the Fe1–Fe1 pairs at 2.41 Å, half of the Fe2–Fe3 pairs at 2.45 Å, none of the Fe2–Fe4 pairs at 2.49 Å and none of the Fe1–Fe2 pairs at 2.66 Å", "energy_meV_per_magnetic_atom": 163}]}, "ground_state": {"method": "r²SCAN", "program": "our DFT code", "energy_above_hull_meV_per_atom": 46}, "notes_on_the_results": {"notes": ["By their coarse meshes of k-points, the list's energies can be several meV off.", "This is the lowest state found from 21 collinear starts. The list's distances and energies, per Fe, are from rougher runs with fewer k-points, on the structure relaxed from parallel spins. With the two compared states relaxed and with the full k-points, the best other state (spins opposed in none of the Fe1–Fe1 pairs at 2.41 Å, none of Fe2–Fe3 at 2.45 Å, half of Fe2–Fe4 at 2.49 Å and none of Fe1–Fe2 at 2.66 Å) lies 137 meV per Fe higher. The list leaves out further states, from +234 up."]}}